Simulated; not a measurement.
{"formula": "CuGa(SO4)2", "space_group": "C2/m", "property": "infrared spectrum", "method": {"name": "r²SCAN, from the harmonic vibrations at Γ and the Born charges", "program": "dft", "known_error": "In our tests of r²SCAN on 200 measured infrared and Raman lines of 41 crystals, half of the frequencies were within 1.6% and nine in ten within 7%, soft ones worst, but no intensity was compared with a measurement."}, "notes": ["By symmetry, the optical modes are 9Ag + 6Bg, seen in Raman spectra alone; and 7Au + 11Bu, seen in infrared spectra alone.", "Only a few kinds of bond are examined in naming a mode's motion, so it may also stretch others.", "The lines are at their harmonic, transverse frequencies. Stability away from Γ wasn't calculated. Intensities are areas, averaged over directions and for a mole of the formula as it's written. A relative one has the largest as 100, and is null where symmetry forbids the line. Brackets give the direction of the field that is absorbed. Only the main shares of the kinetic energy are given.", "The remaining notes are on the crystal's structure and ground state.", "r²SCAN binds monovalent Cu in oxides too weakly against divalent Cu and the metal, by about 0.1 eV for each Cu atom in our test against measurement. So it makes Cu₂O unstable against CuO and Cu, though the real one is stable.", "r²SCAN puts Cu's and Ag's filled d levels too high, so such a compound's gap is typically 0.8 to 1.5 eV too narrow, and can close."], "caution": "Some of these results are doubtful; see the notes after them.", "values": {"infrared_active_lines": 18, "strongest_line_cm-1": 1058, "its_intensity_km_per_mol": 2411, "total_intensity_km_per_mol": 8182, "highest_polar_longitudinal_frequency_cm-1": 1271, "lines": [{"frequency_cm-1": 35, "symmetry": "Bg", "relative_intensity": null, "raman_active": true, "kinetic_energy": "O 99%", "motion": "turns SO₄ groups"}, {"frequency_cm-1": 69, "symmetry": "Au (∥ b)", "relative_intensity": 0, "raman_active": false, "kinetic_energy": "Cu 78%"}, {"frequency_cm-1": 80, "symmetry": "Bu (⊥ b)", "relative_intensity": 1, "raman_active": false, "kinetic_energy": "Cu 77%"}, {"frequency_cm-1": 110, "symmetry": "Au (∥ b)", "relative_intensity": 0, "raman_active": false, "kinetic_energy": "O 96%", "motion": "turns SO₄ groups"}, {"frequency_cm-1": 154, "symmetry": "Bu (⊥ b)", "relative_intensity": 2, "raman_active": false, "kinetic_energy": "O 51%, Cu 28%, Ga 18%"}, {"frequency_cm-1": 160, "symmetry": "Ag", "relative_intensity": null, "raman_active": true, "kinetic_energy": "O 76%, S 24%", "motion": "shifts SO₄ groups"}, {"frequency_cm-1": 168, "symmetry": "Bg", "relative_intensity": null, "raman_active": true, "kinetic_energy": "O 75%, S 25%", "motion": "shifts SO₄ groups"}, {"frequency_cm-1": 185, "symmetry": "Au (∥ b)", "relative_intensity": 12, "raman_active": false, "kinetic_energy": "O 66%, Ga 33%"}, {"frequency_cm-1": 223, "symmetry": "Ag", "relative_intensity": null, "raman_active": true, "kinetic_energy": "O 71%, S 29%", "motion": "shifts SO₄ groups"}, {"frequency_cm-1": 238, "symmetry": "Bu (⊥ b)", "relative_intensity": 9, "raman_active": false, "kinetic_energy": "Ga 68%, O 21%"}, {"frequency_cm-1": 248, "symmetry": "Bg", "relative_intensity": null, "raman_active": true, "kinetic_energy": "O 98%", "motion": "turns SO₄ groups"}, {"frequency_cm-1": 257, "symmetry": "Au (∥ b)", "relative_intensity": 9, "raman_active": false, "kinetic_energy": "O 67%, Ga 32%"}, {"frequency_cm-1": 313, "symmetry": "Bu (⊥ b)", "relative_intensity": 9, "raman_active": false, "kinetic_energy": "Ga 37%, O 30%, Cu 25%"}, {"frequency_cm-1": 349, "symmetry": "Ag", "relative_intensity": null, "raman_active": true, "kinetic_energy": "O 90%", "motion": "turns SO₄ groups"}, {"frequency_cm-1": 360, "symmetry": "Bu (⊥ b)", "relative_intensity": 7, "raman_active": false, "kinetic_energy": "O 66%, Ga 21%"}, {"frequency_cm-1": 464, "symmetry": "Ag", "relative_intensity": null, "raman_active": true, "kinetic_energy": "O 98%", "motion": "bends SO₄ groups"}, {"frequency_cm-1": 475, "symmetry": "Au (∥ b)", "relative_intensity": 2, "raman_active": false, "kinetic_energy": "O 98%", "motion": "bends SO₄ groups"}, {"frequency_cm-1": 475, "symmetry": "Bg", "relative_intensity": null, "raman_active": true, "kinetic_energy": "O 99%", "motion": "bends SO₄ groups"}, {"frequency_cm-1": 488, "symmetry": "Bu (⊥ b)", "relative_intensity": 3, "raman_active": false, "kinetic_energy": "O 86%", "motion": "bends SO₄ groups"}, {"frequency_cm-1": 579, "symmetry": "Bu (⊥ b)", "relative_intensity": 6, "raman_active": false, "kinetic_energy": "O 67%, S 31%", "motion": "bends SO₄ groups"}, {"frequency_cm-1": 580, "symmetry": "Bg", "relative_intensity": null, "raman_active": true, "kinetic_energy": "O 72%, S 28%", "motion": "bends SO₄ groups"}, {"frequency_cm-1": 583, "symmetry": "Au (∥ b)", "relative_intensity": 1, "raman_active": false, "kinetic_energy": "O 66%, S 30%", "motion": "bends SO₄ groups"}, {"frequency_cm-1": 584, "symmetry": "Ag", "relative_intensity": null, "raman_active": true, "kinetic_energy": "O 74%, S 26%", "motion": "bends SO₄ groups"}, {"frequency_cm-1": 681, "symmetry": "Ag", "relative_intensity": null, "raman_active": true, "kinetic_energy": "O 78%, S 22%", "motion": "bends SO₄ groups"}, {"frequency_cm-1": 684, "symmetry": "Bu (⊥ b)", "relative_intensity": 10, "raman_active": false, "kinetic_energy": "O 68%, S 28%", "motion": "bends SO₄ groups"}, {"frequency_cm-1": 1016, "symmetry": "Bg", "relative_intensity": null, "raman_active": true, "kinetic_energy": "O 57%, S 43%", "motion": "stretches S–O antisymmetrically"}, {"frequency_cm-1": 1030, "symmetry": "Bu (⊥ b)", "relative_intensity": 18, "raman_active": false, "kinetic_energy": "O 93%", "motion": "stretches S–O"}, {"frequency_cm-1": 1043, "symmetry": "Ag", "relative_intensity": null, "raman_active": true, "kinetic_energy": "O 86%", "motion": "stretches S–O"}, {"frequency_cm-1": 1058, "symmetry": "Au (∥ b)", "relative_intensity": 100, "raman_active": false, "kinetic_energy": "O 56%, S 44%", "motion": "stretches S–O antisymmetrically"}, {"frequency_cm-1": 1083, "symmetry": "Ag", "relative_intensity": null, "raman_active": true, "kinetic_energy": "O 71%, S 29%", "motion": "stretches S–O"}, {"frequency_cm-1": 1107, "symmetry": "Bu (⊥ b)", "relative_intensity": 83, "raman_active": false, "kinetic_energy": "O 65%, S 35%", "motion": "stretches S–O antisymmetrically"}, {"frequency_cm-1": 1185, "symmetry": "Bu (⊥ b)", "relative_intensity": 66, "raman_active": false, "kinetic_energy": "O 62%, S 38%", "motion": "stretches S–O antisymmetrically"}, {"frequency_cm-1": 1257, "symmetry": "Ag", "relative_intensity": null, "raman_active": true, "kinetic_energy": "O 58%, S 42%", "motion": "stretches S–O antisymmetrically"}]}, "structure": {"cell": {"a": 8.051, "b": 5.131, "c": 7.43, "beta": 99.29}, "sites": [["Cu", "2a", 0, 0, 0], ["Ga", "2c", 0, 0, 0.5], ["S", "4i", 0.3256, 0, 0.2922], ["O", "4i", 0.2254, 0, 0.1109], ["O", "4i", 0.226, 0, 0.4422], ["O", "8j", 0.064, 0.2655, 0.6899]], "relaxed_in": "r²SCAN", "starting_structure": "a calculated one, made by putting other elements into a structure from the Materials Project or the Crystallography Open Database and relaxing it with the learned potential PET-OMat"}, "ground_state": {"method": "r²SCAN", "program": "dft", "energy_above_hull_meV_per_atom": 41, "magnetic_order": "none"}, "notes_on_the_results": {"notes": ["The second strongest line, at 1107 cm⁻¹, is 83% as strong as the strongest, so a small error could make them change places.", "The Born charges, as means over directions and each element's atoms, are 1.05 for Cu, 3.63 for Ga, 3.93 for S and −1.57 for O. A line's dipole needn't follow from the mean Born charges, since their principal values run from 0.67 to 1.30 for Cu and from −3.01 to −0.75 for O."]}, "run_times": {"this_property": ["r²SCAN DFPT Γ-point phonons, permittivity and Born charges with their ground state (12 atoms, 108 k-points, further k-points of its own for the field's response): 94 s on 16 vCPUs (Intel Xeon)."]}}